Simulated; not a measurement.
{"formula": "Ga2O3", "crystal": "β-Ga2O3", "space_group": "C2/m", "property": "how much a point defect lowers the lattice thermal conductivity", "of": {"defect": "K on Ga's site", "site": "4i (0.3412, 0, 0.1853)", "charge": -2, "unpaired_electrons": 0, "guest's_distance_from_that_site_in_r²SCAN_Å": 0.24, "masses_amu": {"K": 39.1, "Ga": 69.7}, "1e20_per_cm3_as_percent_of_the_atoms": 0.11}, "series": ["Defects on Ga's site in β-Ga2O3, at a charge of −2, as scatterers of heat", "K on Ga's site in β-Ga2O3, at each charge, as a scatterer of heat", "K on Ga's site in different crystals, at a charge of −2, as a scatterer of heat"], "method": {"programs": "VASP 6.6.1 for the forces, phono3py 4.13 for three-phonon scattering and the Boltzmann equation, FourPhonon 1.3 for four-phonon scattering, and our own scripts for the sum over the three lowest branches, isotope scattering (by Tamura's formula), relaxations, force constants and T-matrix", "steps": ["The defect's spin and starting structure were taken from a separate search of ours in VASP, among several structures.", "It was relaxed in r²SCAN in supercells of 90 and 160 sites, and from r²SCAN's structure in HSE06 and in PBEsol in 90, each at that method's own lattice constants, in a uniform background charge. Its distances and stretching constants are given for the large supercell in r²SCAN, and for the small one in the other two.", "In each of those, force constants were calculated for the guest and its first neighbours, and for any far-moved or spin-bearing atoms and their neighbours, by moves of ±0.02 Å, with symmetry used for equivalent atoms. In r²SCAN's small supercell that was done for the nearest 17 atoms, out to about the second neighbours, and every method takes the outer ones' part from there. HSE06 and PBEsol take the change from the small supercell to the large one from r²SCAN. Further out, to about 9 Å, the change in the force constants comes from the defect's strain and the pure crystal's third-order constants.", "Each phonon's rate of scattering is the T-matrix's, which holds to all orders for one defect in an endless crystal (after Mingo and others, 2010). It's averaged over the defect's orientations, multiplied by the concentration, and added to the phonon's other rates. A rate that is given for a frequency is a weighted mean over the phonons within about 12% of it, each scaled to it as the fourth power (or within about 20% and as the square, for the pure crystal's). So near a sharp resonance it can be far from the rate at that very frequency. Mass and bonds interfere, so their separate parts don't add up to the whole. A resonance here is a frequency at which one scattering channel's phase shift rises through an odd multiple of π/2, where that channel scatters as strongly as it can. It may be sharp or very broad, and is counted only if the shift goes on by at least 0.1π before it falls back. The shifts are found with the crystal's spectrum smoothed over about 0.2% of its highest frequency, so a resonance that needs a sharper feature of that spectrum, such as a flat band's edge, isn't counted. In 200 tests on coarser grids of frequencies and wavevectors, 96% gave the same result within 3%. In the others the lowest resonance moved by up to 60%, or was found on only one grid.", "The pure crystal was relaxed in each method, at 0 K and with no thermal expansion. HSE06's was relaxed in r²SCAN with the hybrid's change in the forces and stress added, as found in a supercell of 90 atoms.", "Its harmonic force constants come from moving each atom by ±0.02 Å, in r²SCAN in a supercell of 160 atoms. HSE06's and PBEsol's are those, plus the method's own difference from r²SCAN in 90 atoms. Each supercell has one k-point, away from Γ, and a cutoff of 420 eV. The dipoles' long-range part has VASP's Born charges in PBEsol, and the electronic permittivity in r²SCAN from our DFT code. It's multiplied by 1.05 in HSE06 and 0.91 in PBEsol, as fitted to their distant force constants.", "Its third- and fourth-order constants were fitted to the forces in small, randomly shaken supercells, in r²SCAN and in PBEsol. HSE06 has no fit of its own. It takes r²SCAN's, with the third order multiplied by 0.99, the ratio of the two methods' cubic forces in one shaken supercell.", "The conductivity is the lattice's alone, with three-phonon, four-phonon and natural isotope scattering, and is a mean over directions unless one is named. Relaxation times were summed over a mesh of 2,990 wavevectors, except in the three lowest branches, which our own script summed over 6,000 distinct ones that crowd towards Γ. There the three- and four-phonon rates are interpolated, with the three-phonon ones near Γ calculated on meshes two and four times as fine. For longer waves than were calculated, both are taken to fall as the square of the frequency. What the full solution of the Boltzmann equation adds to the relaxation times' result was taken from a mesh of 126 wavevectors, and the tunnelling between branches was added."], "known_error": "This method missed our pass mark against measurements at 300 K. For 11 impurities that give few free carriers, r²SCAN's added thermal resistivity is typically off by a factor of 1.6, either way, where the mark was 1.5. The worst three are off by 2.5 to 3, and the conductivity itself typically by 22%. Of 21 pairs of their samples that differ clearly, 15 are in the right order. A twelfth impurity gave no result. No oxide is in that check. It's much worse for dopants that give free carriers. For five in Si, 3C-SiC and GaN, the measured added resistivity is typically four times r²SCAN's, and can be far more, probably because the carriers' own scattering is left out. So these values aren't those of a crystal with that many free carriers. The change in the force constants is cut off beyond the nearest atoms, in every method alike. Against r²SCAN's own forces for a frozen sound wave, on ten dopants, that put the bonds' part of the scattering off by about 10% in the middle of the acoustic band, and by a typical factor of 1.5 (2.7 at worst) at the lowest frequencies tested, either way. Against published calculations of 12 defects, r²SCAN's added resistivity is within 40% for nine. For three shallow dopants it's about two to four times smaller than theirs, which we haven't explained."}, "results": {"r²SCAN": {"mean_conductivity_at_300_K_without_free_carriers_W_per_m_K": {"pure": 19.0, "1e17 per cm³": 19.0, "1e18 per cm³": 19.0, "1e19 per cm³": 18.3, "1e20 per cm³": 14.8, "1e21 per cm³": 7.97}, "defects_per_cm3_that_lower_it_by": {"a tenth": 3.3e+19, "half": 5.8e+20}, "with_1e20_defects_per_cm3": {"fall_at_300_K_percent": 22, "added_thermal_resistivity_at_300_K_m_K_per_kW": 15, "conductivity_at_300_K_with_part_of_the_scattering_W_per_m_K": {"the change of mass alone": 18.7, "the change of the bonds alone": 14.3}, "other_conductivities_W_per_m_K": {"along a, at 300 K": {"pure": 14.1, "with_defects": 11.1}, "along b, at 300 K": {"pure": 24.5, "with_defects": 18.6}, "across a and b, at 300 K": {"pure": 18.6, "with_defects": 14.7}, "at 200 K": {"pure": 32.5, "with_defects": 22.2}, "at 400 K": {"pure": 13.6, "with_defects": 11.3}, "at 600 K": {"pure": 8.71, "with_defects": 7.72}, "with boundaries that limit free paths to 20 nm, at 300 K": {"pure": 6.17, "with_defects": 5.13}, "with boundaries that limit free paths to 100 nm, at 300 K": {"pure": 10.2, "with_defects": 7.81}, "with boundaries that limit free paths to 1000 nm, at 300 K": {"pure": 15.0, "with_defects": 11.2}}, "below_which_half_of_the_heat_is_carried_by_relaxation_times_at_300_K": {"frequency_THz": {"pure": 2.3}, "free_path_nm": {"pure": 79}}, "mean_scattering_rates_of_phonons_at_300_K_per_ns": {"1 THz": {"by_the_defects": 0.8, "by_their_mass_alone": 0.015, "by_their_bonds_alone": 0.88, "in_the_pure_crystal": 16}, "1.5 THz": {"by_the_defects": 4.6, "by_their_mass_alone": 0.077, "by_their_bonds_alone": 6.0, "in_the_pure_crystal": 36}, "2 THz": {"by_the_defects": 22, "by_their_mass_alone": 0.27, "by_their_bonds_alone": 56, "in_the_pure_crystal": 63}, "3 THz": {"by_the_defects": 110, "by_their_mass_alone": 1.2, "by_their_bonds_alone": 100, "in_the_pure_crystal": 130}, "4 THz": {"by_the_defects": 110, "by_their_mass_alone": 7.6, "by_their_bonds_alone": 120, "in_the_pure_crystal": 210}, "6 THz": {"by_the_defects": 88, "by_their_mass_alone": 23, "by_their_bonds_alone": 95, "in_the_pure_crystal": 320}}}, "lowest_resonance": {"frequency_THz": 2.7}, "the_guest's_neighbours": [{"to": "1 O", "distance_Å": 2.29, "stretching_constant_eV_per_Å2": 6.6}, {"to": "2 O", "distance_Å": 2.38, "stretching_constant_eV_per_Å2": 5.0}, {"to": "1 O", "distance_Å": 2.43, "stretching_constant_eV_per_Å2": 3.8}, {"to": "2 O", "distance_Å": 2.49, "stretching_constant_eV_per_Å2": 2.9}], "Ga's_neighbours_in_the_pure_crystal": [{"to": "3 O", "distance_Å": 1.95, "stretching_constant_eV_per_Å2": 6.1}, {"to": "1 O", "distance_Å": 2.01}, {"to": "2 O", "distance_Å": 2.08, "stretching_constant_eV_per_Å2": 1.2}], "principal_stiffnesses_against_moving_that_atom_alone_eV_per_Å2": {"K": [7.7, 12.3, 13.5], "Ga in the pure crystal": [13.7, 18.4, 19.8]}}, "HSE06": {"mean_conductivity_at_300_K_without_free_carriers_W_per_m_K": {"pure": 16.4, "1e17 per cm³": 16.4, "1e18 per cm³": 16.4, "1e19 per cm³": 16.0, "1e20 per cm³": 13.4, "1e21 per cm³": 7.7}, "defects_per_cm3_that_lower_it_by": {"a tenth": 4.4e+19, "half": 8.1e+20}, "with_1e20_defects_per_cm3": {"fall_at_300_K_percent": 18, "added_thermal_resistivity_at_300_K_m_K_per_kW": 14, "conductivity_at_300_K_with_part_of_the_scattering_W_per_m_K": {"the change of mass alone": 16.2, "the change of the bonds alone": 13.0}, "other_conductivities_W_per_m_K": {"along a, at 300 K": {"pure": 12.1, "with_defects": 10.1}, "along b, at 300 K": {"pure": 20.9, "with_defects": 16.7}, "across a and b, at 300 K": {"pure": 16.3, "with_defects": 13.5}, "at 200 K": {"pure": 27.7, "with_defects": 20.2}, "at 400 K": {"pure": 11.8, "with_defects": 10.2}, "at 600 K": {"pure": 7.61, "with_defects": 6.94}, "with boundaries that limit free paths to 20 nm, at 300 K": {"pure": 5.65, "with_defects": 4.83}, "with boundaries that limit free paths to 100 nm, at 300 K": {"pure": 9.04, "with_defects": 7.27}, "with boundaries that limit free paths to 1000 nm, at 300 K": {"pure": 13.1, "with_defects": 10.3}}, "below_which_half_of_the_heat_is_carried_by_relaxation_times_at_300_K": {"frequency_THz": {"pure": 2.2}, "free_path_nm": {"pure": 74}}, "mean_scattering_rates_of_phonons_at_300_K_per_ns": {"1 THz": {"by_the_defects": 0.6, "by_their_mass_alone": 0.015, "by_their_bonds_alone": 0.65, "in_the_pure_crystal": 21}, "1.5 THz": {"by_the_defects": 3.6, "by_their_mass_alone": 0.076, "by_their_bonds_alone": 4.5, "in_the_pure_crystal": 47}, "2 THz": {"by_the_defects": 16, "by_their_mass_alone": 0.27, "by_their_bonds_alone": 33, "in_the_pure_crystal": 82}, "3 THz": {"by_the_defects": 100, "by_their_mass_alone": 1.3, "by_their_bonds_alone": 95, "in_the_pure_crystal": 160}, "4 THz": {"by_the_defects": 100, "by_their_mass_alone": 8.4, "by_their_bonds_alone": 120, "in_the_pure_crystal": 280}, "6 THz": {"by_the_defects": 88, "by_their_mass_alone": 25, "by_their_bonds_alone": 96, "in_the_pure_crystal": 380}}}, "lowest_resonance": {"frequency_THz": 2.9}, "the_guest's_neighbours": [{"to": "1 O", "distance_Å": 2.29, "stretching_constant_eV_per_Å2": 6.7}, {"to": "2 O", "distance_Å": 2.36, "stretching_constant_eV_per_Å2": 5.1}, {"to": "2 O", "distance_Å": 2.44, "stretching_constant_eV_per_Å2": 3.4}, {"to": "1 O"}], "Ga's_neighbours_in_the_pure_crystal": [{"to": "2 O", "distance_Å": 1.94, "stretching_constant_eV_per_Å2": 5.8}, {"to": "1 O", "distance_Å": 1.94, "stretching_constant_eV_per_Å2": 5.4}, {"to": "1 O", "distance_Å": 2.01, "stretching_constant_eV_per_Å2": 3.1}, {"to": "2 O", "distance_Å": 2.08, "stretching_constant_eV_per_Å2": 0.8}], "principal_stiffnesses_against_moving_that_atom_alone_eV_per_Å2": {"K": [7.6, 12.1, 13.5], "Ga in the pure crystal": [13.3, 17.4, 19.4]}}, "PBEsol": {"mean_conductivity_at_300_K_without_free_carriers_W_per_m_K": {"pure": 17.2, "1e17 per cm³": 17.2, "1e18 per cm³": 17.1, "1e19 per cm³": 16.6, "1e20 per cm³": 13.5, "1e21 per cm³": 7.27}, "defects_per_cm3_that_lower_it_by": {"a tenth": 3.4e+19, "half": 6e+20}, "with_1e20_defects_per_cm3": {"fall_at_300_K_percent": 22, "added_thermal_resistivity_at_300_K_m_K_per_kW": 16, "conductivity_at_300_K_with_part_of_the_scattering_W_per_m_K": {"the change of mass alone": 16.9, "the change of the bonds alone": 13.0}, "other_conductivities_W_per_m_K": {"along a, at 300 K": {"pure": 12.5, "with_defects": 9.95}, "along b, at 300 K": {"pure": 22.4, "with_defects": 17.2}, "across a and b, at 300 K": {"pure": 16.8, "with_defects": 13.3}, "at 200 K": {"pure": 29.1, "with_defects": 20.0}, "at 400 K": {"pure": 12.3, "with_defects": 10.3}, "at 600 K": {"pure": 7.93, "with_defects": 7.06}, "with boundaries that limit free paths to 20 nm, at 300 K": {"pure": 5.83, "with_defects": 4.88}, "with boundaries that limit free paths to 100 nm, at 300 K": {"pure": 9.48, "with_defects": 7.34}, "with boundaries that limit free paths to 1000 nm, at 300 K": {"pure": 13.8, "with_defects": 10.4}}, "below_which_half_of_the_heat_is_carried_by_relaxation_times_at_300_K": {"frequency_THz": {"pure": 2.2}, "free_path_nm": {"pure": 72}}, "mean_scattering_rates_of_phonons_at_300_K_per_ns": {"1 THz": {"by_the_defects": 1.0, "by_their_mass_alone": 0.017, "by_their_bonds_alone": 1.1, "in_the_pure_crystal": 18}, "1.5 THz": {"by_the_defects": 5.9, "by_their_mass_alone": 0.089, "by_their_bonds_alone": 8.2, "in_the_pure_crystal": 40}, "2 THz": {"by_the_defects": 33, "by_their_mass_alone": 0.33, "by_their_bonds_alone": 81, "in_the_pure_crystal": 70}, "3 THz": {"by_the_defects": 110, "by_their_mass_alone": 1.3, "by_their_bonds_alone": 110, "in_the_pure_crystal": 140}, "4 THz": {"by_the_defects": 100, "by_their_mass_alone": 9.2, "by_their_bonds_alone": 110, "in_the_pure_crystal": 230}, "6 THz": {"by_the_defects": 88, "by_their_mass_alone": 21, "by_their_bonds_alone": 96, "in_the_pure_crystal": 350}}}, "lowest_resonance": {"frequency_THz": 2.6}, "the_guest's_neighbours": [{"to": "1 O", "distance_Å": 2.28, "stretching_constant_eV_per_Å2": 6.4}, {"to": "2 O", "distance_Å": 2.36, "stretching_constant_eV_per_Å2": 4.8}, {"to": "3 O", "distance_Å": 2.44}], "Ga's_neighbours_in_the_pure_crystal": [{"to": "3 O", "distance_Å": 1.95, "stretching_constant_eV_per_Å2": 5.7}, {"to": "1 O", "distance_Å": 2.02, "stretching_constant_eV_per_Å2": 3.2}, {"to": "2 O", "distance_Å": 2.08, "stretching_constant_eV_per_Å2": 1.2}], "principal_stiffnesses_against_moving_that_atom_alone_eV_per_Å2": {"K": [7.2, 11.6, 12.6], "Ga in the pure crystal": [12.6, 16.7, 18.4]}}}, "structure": {"host": {"cell_in_Å": {"r²SCAN": {"a": 12.276, "b": 3.047, "c": 5.822, "β": 103.8}, "HSE06": {"a": 12.285, "b": 3.042, "c": 5.807, "β": 103.736}, "PBEsol": {"a": 12.273, "b": 3.049, "c": 5.811, "β": 103.733}}, "sites_in_r²SCAN": [["Ga", "4i", 0.0907, 0.0, 0.295], ["Ga", "4i", 0.3412, 0.0, 0.1853], ["O", "4i", 0.1647, 0.0, 0.6094], ["O", "4i", 0.1733, 0.0, 0.0629], ["O", "4i", 0.4963, 0.0, 0.7561]], "starting_structure": "a measured one from the Crystallography Open Database"}, "the_guest's_place_in_r²SCAN_as_fractions_of_the_cell": [0.348, 0.0, 0.227], "nearby_atoms_in_r²SCAN_in_Å_from_the_guest_with_x_along_a_and_y_in_the_plane_of_a_and_b": [["K", 0.0, 0.0, 0.0], ["O", 2.29, 0.0, 0.12], ["O", -0.66, -1.97, 1.15], ["O", -0.66, 1.97, 1.15], ["O", -2.16, 0.0, -1.11], ["O", 0.11, -1.78, -1.74], ["O", 0.11, 1.78, -1.74], ["O", 1.07, 0.0, 2.88], ["Ga", -0.03, 3.07, -0.23], ["Ga", -0.03, -3.07, -0.23], ["Ga", 0.09, -1.59, 2.73], ["Ga", 0.09, 1.58, 2.73], ["Ga", -1.74, -1.52, -2.32], ["Ga", -1.74, 1.52, -2.32], ["Ga", -3.26, 0.0, 0.35]]}, "notes": {"on all the methods": ["These values are for this defect alone, spread at random, with no clusters or precipitates. The higher concentrations may be far more than the crystal can dissolve.", "A charged defect comes with free carriers or with other defects that balance its charge, and their own scattering is left out, as is any heat that carriers conduct. For a shallow dopant, the free carriers can scatter more than the dopant does.", "The charge's pull on the ions is included only within the supercell. In 16 tests in r²SCAN, carrying it on to 11 Å by Coulomb's law typically raised the added resistivity by about 10% (from −4 to +21%), so it's probably a little low here, unless other charges screen that pull. The rates at the lowest frequencies typically rose by half, and at most nearly threefold, while some others fell. In 56 more tests it moved the lowest resonance by over 10% in about a tenth, and at most by a factor of two.", "Spin–orbit coupling is left out.", "In r²SCAN, the added resistivity at 1e20 per cm³ changes by 3.4% without the finest mesh of wavevectors, by relaxation times, and by 0.2% if the second neighbours' own force constants come from the strain alone.", "One of the pure crystal's shear moduli can be found from its long waves in two ways, which elasticity requires to agree. As speeds of sound, they differ by 8% in r²SCAN, probably from errors in the supercell's most distant force constants. ", "The pure crystal's own force constants and scattering rates were calculated once beforehand, in 1,291 core-hours, which the runs below leave out.", "VASP prints its BRMIX warning once in a charged cell's first, rough run, since that starts from neutral atoms' density. That one is harmless."]}, "run_times": ["r²SCAN relaxation in VASP, 2 runs (90 atoms): 842 to 1,551 s each on 16 vCPUs (Intel Xeon).", "r²SCAN force constants in VASP, 6 runs (90 atoms): 995 to 5,975 s each on 16 vCPUs (AMD EPYC, Intel Xeon).", "the change in the force constants, and the supercell's stability, 4 runs: 1 to 3 s each on 4 vCPUs (AMD EPYC).", "r²SCAN relaxation in VASP, 2 runs (160 atoms): 836 to 2,126 s each on 32 vCPUs (AMD EPYC, Intel Xeon).", "r²SCAN force constants in VASP, 8 runs (160 atoms): 2,144 to 3,568 s each on 32 vCPUs (AMD EPYC, Intel Xeon).", "the T-matrix, and the Boltzmann equation in phono3py, 3 runs: 116 to 145 s each on 16 vCPUs (AMD EPYC, Intel Xeon).", "the scattering's phase shifts, for any resonances, 3 runs: 62 to 79 s each on 16 vCPUs (AMD EPYC).", "HSE06 relaxation in VASP (90 atoms): 2,064 s on 32 vCPUs (Intel Xeon).", "HSE06 force constants in VASP, 8 runs (90 atoms): 2,401 to 4,061 s each on 32 vCPUs (AMD EPYC, Intel Xeon).", "PBEsol relaxation in VASP (90 atoms): 530 s on 16 vCPUs (AMD EPYC).", "PBEsol force constants in VASP, 2 runs (90 atoms): 720 to 4,166 s each on 16 vCPUs (AMD EPYC)."]}